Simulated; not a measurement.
{"formula": "Ca3Mg4Ag4", "space_group": "Immm", "property": "optical response and colour of a metal", "method": {"name": "r²SCAN", "program": "dft", "known_error": "In our tests on 21 metals, its reflectance near 633 nm missed the measured one by 4 percentage points in the median, but by 19 to 28 in copper, TiN and AuAl₂, and in an earlier test by 38 in VN."}, "notes": ["The spectrum is that of independent particles, without local fields or spin–orbit coupling. The free electrons' damping isn't calculated, but taken as 0.1 eV. The transitions between bands are smeared by 0.1 eV, and their lifetimes, which would smooth peaks and dips, are left out.", "A reflectance is a flat surface's at normal incidence, and the colour is that of its mirror reflection in daylight. They and ε are means over polarisations. The film is free-standing and has that mean ε, and the sunlight is AM1.5G. The sphere is far smaller than the wavelength, and a value for a range is a mean over photon energy.", "r²SCAN puts the filled d bands of Ag too high, so any transitions from them begin too low, in a true metal by some tenths of an eV.", "The lowest plasmon is taken as the first energy at which ε₁ rises through zero with an ε₂ under 2, or under 5 if that zero is sharp. The strongest peak of energy loss can lie far higher. Over 8 eV ε₁ often grazes zero, so the plasmon can be many eV wide, and another zero could have counted. Its energy hasn't been tested against measurement."], "structure": {"cell": {"a": 4.391, "b": 8.032, "c": 15.079}, "sites": [["Ca", "2a", 0, 0, 0], ["Ca", "4j", 0.5, 0, 0.3791], ["Mg", "8l", 0, 0.3057, 0.3256], ["Ag", "4h", 0, 0.1802, 0.5], ["Ag", "4i", 0, 0, 0.223]], "relaxed_in": "r²SCAN", "starting_structure": "a calculated one from the Alexandria database"}, "values": {"unscreened_plasma_energy_of_free_electrons_eV": 4.58, "least_unscreened_plasma_energy_over_polarisations_eV": 4.09, "polarisation_of_plasmon_and_onset": "along a", "lowest_plasmon_eV": 9.02, "interband_onset_eV": null, "reflectance_percent": {"450 nm": 74, "550 nm": 76, "633 nm": 82, "650 nm": 83}, "permittivity_at_633_nm": {"ε1": -15, "ε2": 6.9}, "interband_ε2": {"0.5 eV": 131, "0.75 eV": 71, "1 eV": 38, "1.25 eV": 24, "1.5 eV": 13, "2 eV": 6.5, "3 eV": 3.2, "5 eV": 2.8}, "plasmonic_quality_−ε1/ε2_at_633_nm": 2.1, "colour_CIELAB": {"L*": 90, "a*": 3, "b*": 2, "C*": 4}, "sunlight_absorbed_by_an_opaque_piece_percent": 19, "daylight_through_a_10_nm_film_percent": 43, "width_of_hyperbolic_range_eV": 0.0, "absorption_of_a_small_sphere_in_water_um2_per_um3": {"400 to 700 nm": 25, "700 to 1350 nm": 2.3}, "mean_interband_ε2_from_800_to_2500_nm": 49}, "ground_state": {"method": "r²SCAN", "program": "dft", "energy_above_hull_meV_per_atom": 29, "magnetic_order": "none"}, "notes_on_the_results": {"notes": ["The free electrons' plasma energy is 4.58 eV (5.0 along a, 4.6 along b and 4.1 along c). The plasmon is given for light polarised along a, where the crystal conducts best. That polarisation's ε₁ first rises through zero at 5.02 eV, but with an ε₂ of 2.8 that is too damped to count as a plasmon. With such a loss a zero counts only if its width is under a fifth of its energy, and this one's width is 2.68 eV. The lowest zero that is sharp, or has little loss, is the plasmon at 9.02 eV.", "Up to 8 eV, the mean ε₂ of the transitions between bands has a local peak of 3.5 at 5.4 eV. For light polarised along a, the ε₂ of the transitions between bands is already over 1 at 0.3 eV, the lowest energy that is looked at, so no onset is given. A clear window, in which it stays under 1 just above the plasmon, is looked for only where the plasmon lies under 5 eV.", "At 633 nm, depending on the polarisation, it reflects 82% along a, 83% along b and 80% along c, a contrast of 2 points by the unrounded values.", "Between 0.5 and 5 eV, a small sphere of it in water absorbs with its most prominent peak at 3.60 eV, where its cross-section for each volume is 211 μm² per μm³ and ε is −3.2 + 1.6i for the polarisation that absorbs most. The sphere's plasmon needs ε₁ near −3.5 and a small ε₂.", "From 4.68 eV to 5.29 eV, ε₁ is negative for one polarisation and positive for another. But to count as hyperbolic it has to be larger in size than ε₂ in both, and no such range is 0.05 eV wide. Within that stretch it comes nearest at 5.08 eV, where ε is 0.14 + 2.9i along a, −0.59 + 3.1i along b and 0.42 + 2.9i along c."]}, "run_times": {"this_property": ["r²SCAN single point with independent-particle optics (11 atoms, 240 k-points, 60-point k-mesh for the optics, 165 bands, k·p interpolation between the k-points): 89 s on 4 vCPUs (AMD EPYC)."]}}